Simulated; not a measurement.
{"material": "amorphous SiO₂/largely crystalline HfO₂ with an oxide layer of 50% Ba and 50% Ga", "family": "dipole layers between amorphous silica and largely crystalline hafnia", "design": {"dopant": "Ga", "codopant": "Ba", "share": 50}, "added_cations_1e14_per_cm2": {"Ba": 3.63, "Ga": 3.63}, "method": "Learned potentials made this structure. NEP89 quenched the two films, and PET-MAD relaxed them, and then, with every mass set to 25 u, melted the middle of the stack at 5000 K, held it at 3200 K for 4.5 ps, cooled it to 1400 K in 9 ps and then to 100 K, and relaxed it. r²SCAN at 500 eV (PAW, Γ point, dipole correction) then relaxed it for up to 12 steps, towards 0.12 eV/Å. Atoms tagged 0 stayed where the potentials put them, and those tagged 2 moved as one body. The undoped stacks' and crystalline oxides' values were calculated beforehand in the DFT code, with the same PAW files. A threshold shift is the vacuum step of a blank, which is the same stack with a layer of HfO₂, less this stack's.", "check_against_measurements": "This method missed its check: for six elements, differences between mean shifts were 0.32 V off, where 0.25 was allowed and predicting no change gives 0.44. That supports a large change's direction, and not its size. The other quantities are unchecked. No measured shift was compared for Ba. No measured shift was compared for Ga.", "limits": "There is no silicon channel, gate metal or fixed charge, and the layer was put at the interface by hand. The potentials have no explicit long-range electrostatics. PET-MAD's energies favour large dipoles more than r²SCAN's do, so it probably exaggerates differences between layers. The slab's free faces can set its gap. The melt's height is fixed by an assumed volume for each oxide, which the added thickness mostly repeats.", "note": "This is one small glass. Its step scatters from glass to glass by 0.6 to 1.2 V, depending on the layer, so only the mean of many is a prediction. A state's shares are as the DFT code divides it among the atoms, and another division would give other shares.", "zero_of_the_shifts": "The blank only adds HfO₂ to HfO₂, which should shift nothing, yet its vacuum step lies 0.26 ± 0.05 V from that of the stack with no layer, for an unknown cause. So the zero of these shifts is unsure by about that much, and those from the blank were mostly more negative than the measured ones.", "threshold_shift_of_all_cells_V": {"mean": -0.695, "standard_error": 0.082, "cells": 128, "mean_from_the_stack_with_no_layer": -0.43}, "r2SCAN": {"vacuum_step_hafnia_less_silica_eV": -0.407, "slab_gap_eV": 3.442, "highest_filled_state_shares": {"O": 0.95, "Si": 0.0, "Hf": 0.03, "Ba": 0.02, "Ga": 0.01}, "lowest_empty_state_shares": {"O": 0.68, "Si": 0.21, "Hf": 0.02, "Ba": 0.04, "Ga": 0.05}, "threshold_shift_V": -1.454, "largest_force_left_eV_per_angstrom": 0.061, "dopants": {"Ba": {"effective_coordination_number": 5.69, "oxygen_bond_angstrom": 2.746, "share_of_its_oxygens_on_Si": 0.55, "share_of_its_oxygens_on_Hf": 0.45}, "Ga": {"effective_coordination_number": 4.06, "oxygen_bond_angstrom": 1.881, "share_of_its_oxygens_on_Si": 0.31, "share_of_its_oxygens_on_Hf": 0.62}}, "Si_O_Si_bridges": 44, "oxygens_on_one_Si": 8, "O_O_bonds": 0}, "structure_from_the_learned_potentials": {"cell_angstrom": [10.5, 10.5, 29.0], "elements": "O O O O Si O Si O O O O O Si O O Si Si Si O Si Si O O O Si O Si O O Si O O O Si O O O O O Si Si O O Si O O O O O Si Si O O O O O O Si Si O Si O O O Si Si O O Si O O Si O Hf Hf O O O O O O O O O O O O Hf O O Hf Hf O O O Hf Hf O O Hf O Hf Hf O Hf Hf Hf Hf O O Hf O Hf O O O O O O O O O O Hf O O O O Hf Hf Hf Hf O O O O Hf O Hf O O Hf O O O O O O Ba O O Ga Ga O O Ba Ga O Ba Ba O Ga", "tags": "010011110010000101000110111100010010000011101100100010111111000110101101212112222211122112221222111211121121112222121111211121222112122222212111111111111111111111", "positions_angstrom": [[7.958, 3.794, 7.56], [6.168, 8.558, 9.97], [5.118, 6.359, 5.26], [9.864, 5.05, 6.009], [2.862, 9.822, 9.413], [0.626, 2.843, 9.533], [3.016, 4.718, 10.85], [6.672, 10.092, 12.032], [9.252, 0.925, 7.712], [0.346, 1.408, 5.579], [4.473, 4.297, 11.468], [6.62, 9.999, 7.574], [1.799, 3.466, 8.523], [5.679, 4.941, 7.349], [5.818, 0.955, 5.401], [9.768, 9.261, 13.79], [1.825, 1.175, 6.256], [6.15, 8.614, 11.621], [1.164, 7.209, 6.467], [4.845, 2.131, 5.952], [5.746, 4.946, 5.716], [6.41, 3.79, 9.622], [5.992, 2.019, 11.418], [1.703, 10.051, 6.262], [0.821, 1.418, 10.336], [4.796, 8.216, 12.332], [8.718, 7.26, 12.07], [7.039, 4.341, 12.118], [5.318, 7.782, 7.59], [0.31, 5.913, 7.041], [3.46, 8.271, 5.915], [1.753, 4.584, 11.798], [8.858, 8.914, 8.741], [5.643, 9.071, 8.523], [2.755, 8.913, 10.763], [2.117, 8.838, 8.34], [7.311, 4.863, 5.252], [4.976, 3.59, 5.2], [1.847, 2.175, 7.544], [2.095, 8.552, 6.742], [9.656, 7.58, 9.317], [10.412, 0.232, 13.627], [7.712, 0.668, 9.867], [9.296, 1.217, 6.082], [9.274, 6.086, 12.987], [3.049, 3.82, 9.436], [4.357, 10.012, 8.841], [9.771, 6.56, 8.067], [8.765, 6.849, 10.462], [6.4, 3.652, 8.033], [5.002, 7.804, 5.99], [8.697, 2.614, 5.506], [9.521, 8.652, 12.286], [8.28, 0.032, 5.533], [10.267, 0.258, 9.959], [8.5, 1.548, 12.221], [0.604, 7.592, 10.071], [8.954, 0.042, 9.03], [7.215, 0.963, 11.406], [1.974, 7.405, 12.495], [6.719, 10.214, 5.937], [3.318, 1.574, 5.678], [5.481, 2.404, 7.462], [0.536, 1.908, 11.852], [9.924, 1.637, 13.059], [8.514, 4.124, 6.064], [2.254, 0.75, 9.902], [6.064, 8.851, 5.312], [5.95, 3.657, 11.202], [7.138, 7.508, 12.284], [1.253, 4.799, 7.774], [2.002, 7.408, 10.874], [6.296, 2.4, 21.976], [9.042, 9.312, 19.718], [7.76, 2.397, 23.369], [9.968, 9.232, 17.852], [9.47, 0.944, 16.517], [1.042, 5.9, 21.98], [1.043, 9.404, 21.976], [1.045, 2.403, 21.986], [9.018, 9.413, 21.779], [3.806, 7.654, 23.735], [10.077, 0.522, 20.025], [10.328, 7.748, 20.15], [2.586, 7.375, 19.471], [6.613, 4.145, 23.798], [3.77, 9.414, 21.78], [0.541, 0.755, 17.998], [2.072, 2.146, 18.495], [3.805, 4.152, 23.746], [5.182, 7.648, 22.27], [7.765, 5.897, 23.368], [5.002, 4.081, 20.101], [1.368, 7.652, 23.788], [9.021, 2.401, 21.787], [5.176, 0.65, 22.268], [6.389, 3.909, 17.674], [4.605, 0.647, 20.066], [6.545, 0.485, 16.448], [10.427, 0.653, 22.271], [1.849, 9.757, 18.906], [6.276, 7.752, 18.358], [3.603, 9.198, 19.69], [6.618, 7.648, 23.794], [3.814, 5.7, 19.451], [1.086, 7.842, 18.223], [7.765, 9.401, 23.365], [3.637, 2.587, 19.719], [7.247, 2.104, 18.934], [9.849, 2.835, 14.109], [2.515, 5.9, 23.365], [6.292, 9.399, 21.98], [2.513, 2.401, 23.374], [9.052, 4.152, 23.742], [7.829, 7.478, 19.601], [1.361, 0.65, 23.797], [10.222, 4.191, 20.19], [8.366, 9.37, 14.548], [5.555, 5.88, 18.17], [8.029, 3.804, 16.429], [9.052, 0.649, 23.743], [2.836, 5.04, 17.802], [10.047, 2.616, 18.276], [9.146, 5.935, 19.686], [6.61, 0.65, 23.794], [7.863, 4.562, 19.148], [3.803, 0.653, 23.742], [1.364, 4.154, 23.8], [10.43, 7.653, 22.266], [5.963, 0.699, 18.312], [8.134, 9.838, 16.447], [10.429, 4.149, 22.274], [7.282, 7.968, 16.697], [9.02, 5.903, 21.782], [9.057, 7.654, 23.736], [3.772, 5.898, 21.782], [2.514, 9.404, 23.364], [3.77, 2.405, 21.788], [5.177, 4.146, 22.273], [0.762, 3.744, 16.335], [6.294, 5.896, 21.983], [1.101, 4.12, 18.399], [4.985, 7.638, 20.153], [4.822, 2.399, 18.01], [2.984, 6.285, 10.268], [2.428, 4.202, 20.07], [0.35, 8.436, 14.639], [1.666, 0.422, 16.388], [3.285, 2.577, 15.938], [2.982, 9.874, 14.159], [2.013, 7.884, 16.531], [3.197, 8.776, 12.834], [1.79, 9.372, 15.453], [0.072, 5.999, 18.206], [7.428, 9.825, 18.684], [0.949, 5.753, 14.408], [9.582, 2.833, 16.138], [5.396, 4.099, 16.002], [6.871, 5.412, 14.484], [9.439, 4.245, 11.135], [4.873, 9.318, 18.147], [8.786, 2.867, 19.64]]}, "structure_after_r2SCAN": {"cell_angstrom": [10.5, 10.5, 29.0], "elements": "O O O O Si O Si O O O O O Si O O Si Si Si O Si Si O O O Si O Si O O Si O O O Si O O O O O Si Si O O Si O O O O O Si Si O O O O O O Si Si O Si O O O Si Si O O Si O O Si O Hf Hf O O O O O O O O O O O O Hf O O Hf Hf O O O Hf Hf O O Hf O Hf Hf O Hf Hf Hf Hf O O Hf O Hf O O O O O O O O O O Hf O O O O Hf Hf Hf Hf O O O O Hf O Hf O O Hf O O O O O O Ba O O Ga Ga O O Ba Ga O Ba Ba O Ga", "tags": "010011110010000101000110111100010010000011101100100010111111000110101101212112222211122112221222111211121121112222121111211121222112122222212111111111111111111111", "positions_angstrom": [[7.958, 3.794, 7.56], [6.169, 8.528, 9.95], [5.118, 6.359, 5.26], [9.864, 5.05, 6.009], [2.863, 9.808, 9.421], [0.63, 2.84, 9.526], [3.036, 4.702, 10.83], [6.574, 10.074, 11.993], [9.252, 0.925, 7.712], [0.346, 1.408, 5.579], [4.492, 4.299, 11.454], [6.62, 9.999, 7.574], [1.799, 3.466, 8.523], [5.679, 4.941, 7.349], [5.818, 0.955, 5.401], [9.718, 9.221, 13.678], [1.825, 1.175, 6.256], [6.126, 8.57, 11.601], [1.164, 7.209, 6.467], [4.845, 2.131, 5.952], [5.746, 4.946, 5.716], [6.408, 3.775, 9.614], [5.971, 2.015, 11.403], [1.703, 10.051, 6.262], [0.82, 1.411, 10.321], [4.768, 8.123, 12.274], [8.703, 7.234, 12.038], [7.06, 4.324, 12.113], [5.318, 7.782, 7.59], [0.31, 5.913, 7.041], [3.46, 8.271, 5.915], [1.779, 4.527, 11.772], [8.858, 8.914, 8.741], [5.643, 9.071, 8.523], [2.737, 8.885, 10.753], [2.117, 8.838, 8.34], [7.311, 4.863, 5.252], [4.976, 3.59, 5.2], [1.847, 2.175, 7.544], [2.095, 8.552, 6.742], [9.635, 7.564, 9.32], [10.393, 0.179, 13.559], [7.662, 0.631, 9.828], [9.296, 1.217, 6.082], [9.279, 6.105, 12.995], [3.065, 3.803, 9.415], [4.357, 10.012, 8.841], [9.771, 6.56, 8.067], [8.751, 6.795, 10.438], [6.4, 3.652, 8.033], [5.002, 7.804, 5.99], [8.697, 2.614, 5.506], [9.51, 8.638, 12.157], [8.28, 0.032, 5.533], [10.25, 0.27, 9.943], [8.482, 1.46, 12.14], [0.596, 7.568, 10.048], [8.936, 0.037, 9.026], [7.162, 0.927, 11.368], [1.953, 7.344, 12.474], [6.719, 10.214, 5.937], [3.318, 1.574, 5.678], [5.481, 2.404, 7.462], [0.537, 1.878, 11.839], [9.88, 1.572, 12.997], [8.514, 4.124, 6.064], [2.251, 0.736, 9.897], [6.064, 8.851, 5.312], [5.968, 3.653, 11.197], [7.13, 7.485, 12.258], [1.253, 4.799, 7.774], [1.982, 7.372, 10.859], [6.16, 2.205, 21.754], [8.886, 9.109, 19.503], [7.624, 2.202, 23.146], [9.822, 9.045, 17.653], [9.34, 0.781, 16.339], [0.906, 5.705, 21.757], [0.907, 9.209, 21.753], [0.909, 2.208, 21.763], [8.882, 9.218, 21.556], [3.671, 7.459, 23.512], [9.922, 0.327, 19.808], [10.187, 7.552, 19.93], [2.447, 7.194, 19.291], [6.477, 3.95, 23.576], [3.634, 9.219, 21.557], [0.402, 0.592, 17.838], [1.913, 1.974, 18.339], [3.669, 3.957, 23.523], [5.047, 7.453, 22.047], [7.629, 5.702, 23.145], [4.888, 3.886, 19.849], [1.232, 7.458, 23.565], [8.885, 2.206, 21.564], [5.041, 0.455, 22.046], [6.222, 3.72, 17.498], [4.471, 0.451, 19.841], [6.411, 0.295, 16.226], [10.291, 0.458, 22.048], [1.704, 9.564, 18.717], [6.141, 7.585, 18.124], [3.469, 9.015, 19.476], [6.482, 7.453, 23.572], [3.696, 5.531, 19.229], [0.945, 7.655, 18.066], [7.629, 9.207, 23.142], [3.513, 2.396, 19.504], [7.094, 1.888, 18.716], [9.732, 2.782, 14.012], [2.379, 5.705, 23.142], [6.156, 9.204, 21.757], [2.378, 2.206, 23.151], [8.916, 3.957, 23.519], [7.7, 7.281, 19.352], [1.225, 0.455, 23.575], [10.117, 4.023, 19.973], [8.276, 9.301, 14.351], [5.441, 5.708, 17.948], [7.907, 3.682, 16.295], [8.916, 0.454, 23.521], [2.686, 4.928, 17.581], [9.889, 2.456, 18.087], [8.998, 5.734, 19.468], [6.474, 0.455, 23.571], [7.707, 4.351, 18.995], [3.667, 0.458, 23.519], [1.228, 3.959, 23.577], [10.294, 7.458, 22.044], [5.798, 0.502, 18.074], [8.013, 9.679, 16.266], [10.293, 3.954, 22.051], [7.169, 7.775, 16.461], [8.884, 5.708, 21.56], [8.921, 7.459, 23.513], [3.636, 5.703, 21.56], [2.378, 9.21, 23.141], [3.634, 2.21, 21.565], [5.041, 3.951, 22.051], [0.663, 3.557, 16.182], [6.158, 5.701, 21.76], [0.981, 3.944, 18.226], [4.858, 7.457, 19.917], [4.661, 2.201, 17.77], [2.968, 6.26, 10.233], [2.332, 4.034, 19.848], [0.254, 8.371, 14.546], [1.563, 0.298, 16.254], [3.156, 2.4, 15.651], [2.951, 9.792, 14.124], [1.908, 7.704, 16.369], [3.188, 8.706, 12.798], [1.716, 9.249, 15.363], [-0.081, 5.822, 17.971], [7.262, 9.626, 18.476], [0.952, 5.761, 14.563], [9.449, 2.695, 16.024], [5.275, 3.946, 15.809], [6.862, 5.411, 14.491], [9.511, 4.221, 11.257], [4.712, 9.125, 17.905], [8.62, 2.668, 19.443]]}, "run_times": ["melt and quench of 2 cells with the learned potential PET-MAD, 64 runs (162 atoms): 2,363 to 5,085 s each on 4 vCPUs (AMD EPYC, Intel Xeon).", "r²SCAN relaxation, 128 runs (162 atoms): 105 to 721 s each on 16 vCPUs (AMD EPYC, Intel Xeon).", "HSE06 single point, 4 runs (162 atoms): 420 to 1,134 s each on 16 vCPUs (AMD EPYC, Intel Xeon)."]}